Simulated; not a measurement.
{"formula": "Gd2VO4(AsO4)", "space_group": "I-4m2", "property": "magnetic ordering temperature, exchange couplings and magnons", "method": {"name": "r²SCAN fit to collinear orders' energies, with a classical Monte Carlo", "program": "The DFT code and UppASD 6.0.2", "known_error": "Our tests had too few crystals with such spins to give its error."}, "notes": ["These values belong to the calculated collinear order, which may well not be the real one, and another order would have others.", "The couplings are from the energies of collinear orders, with the relaxed crystal held. 14 runs were made, in cells of up to 24 atoms. The k-meshes have 30 to 64 points.", "The Curie–Weiss temperature is much rougher than an ordering temperature, and can have the wrong sign where couplings compete.", "A coupling's neighbours are the number of such pairs that an atom of its first site has, on average.", "With the same couplings, quantum spins S would have mean-field and Curie–Weiss temperatures (S + 1)/S times as large as these classical ones.", "The model leaves out the spins' dipolar energy, which matters where they order at a few kelvin.", "An element's sites are numbered as they come in the structure.", "The remaining notes are on the crystal's structure and ground state.", "In a wide-gap oxide of Ti, V, Nb, Ta, Mo or W, the gap in r²SCAN is typically 0 to 15% below the measured edge of absorption, by our tests.", "r²SCAN can choose the wrong magnetic order, or give one to a crystal that really has none."], "caution": "The crystal's structure or ground state is in some doubt; see the notes after the results.", "values": {"curie_temperature_K": 2.2, "mean_field_temperature_K": 3.4, "curie_weiss_temperature_K": -3.4, "model_keeps_the_order": true, "magnon_bandwidth_meV": 0.3, "mean_spins_with_what_they_induce_μB": {"Gd1": 7.0, "Gd2": 7.0}, "chief_couplings": [{"pair": "Gd1–Gd2", "distance_Å": 3.93, "neighbours": 4, "spins": "opposed", "J_meV": -0.22}, {"pair": "Gd1–Gd2", "distance_Å": 5.97, "neighbours": 4, "spins": "opposed", "J_meV": 0.0}, {"pair": "Gd1–Gd1", "distance_Å": 5.99, "neighbours": 8, "spins": "parallel", "J_meV": 0.0}, {"pair": "Gd1–Gd1", "distance_Å": 6.35, "neighbours": 2, "spins": "parallel", "J_meV": -0.02}, {"pair": "Gd1–Gd1", "distance_Å": 7.18, "neighbours": 4, "spins": "parallel", "J_meV": -0.02}, {"pair": "Gd2–Gd2", "distance_Å": 5.99, "neighbours": 8, "spins": "parallel", "J_meV": 0.01}, {"pair": "Gd2–Gd2", "distance_Å": 6.35, "neighbours": 2, "spins": "parallel", "J_meV": 0.0}]}, "structure": {"cell": {"a": 7.185, "c": 6.351}, "sites": [["Gd", "2a", 0, 0, 0], ["Gd", "2c", 0, 0.5, 0.25], ["V", "2b", 0, 0, 0.5], ["As", "2d", 0, 0.5, 0.75], ["O", "8i", 0.1822, 0, 0.6726], ["O", "8i", 0.32, 0, 0.079]], "relaxed_in": "r²SCAN", "starting_structure": "a calculated one, made by putting other elements into a structure from the Materials Project or the Crystallography Open Database and relaxing it with the learned potential PET-OMat"}, "ground_state": {"method": "r²SCAN", "program": "dft", "energy_above_hull_meV_per_atom": 0, "magnetic_order": "ferrimagnetic", "kind_of_order_is_decided_in_this_method": false}, "notes_on_the_results": {"notes": ["They are fitted to E = −Σ J e·e over pairs of unit vectors, so a positive J favours parallel spins. There are 7 couplings, out to 7.2 Å, which take in those of longer bonds. The fit has no separate term for one bond within that reach, at 7.18 Å, so its coupling is either missing or taken in by others. The fit misses the energies by 0.00 meV per spin, where those energies span 0.88 meV per spin.", "All of one atom's couplings add up to: Gd1 +0.78, Gd2 +0.97 meV. In such a sum each counts as positive where it favours this order. In the model, parallel spins lie 0.88 meV per spin above this order, with the structure held.", "In the model this order is stable against every small turn, so no spiral, canting or other order lies lower.", "The magnons are from linear spin-wave theory without anisotropy, and long waves travel at 0.09 km/s in the fastest direction and 0.06 in the slowest.", "The remaining notes are on the crystal's structure and ground state.", "The magnetic order is undecided, since the lowest states are too close to rank with confidence. Its opposed Gd moments are equal, as in an antiferromagnet, and it counts as ferrimagnetic only because no symmetry relates their sites."]}, "run_times": {"this_property": ["r²SCAN single point, 14 runs (spin-polarised): from 17 s (12 atoms, 4×4×4 k-mesh) to 76 s (24 atoms, 30 k-points) on 4 vCPUs (Intel Xeon), summing to 9.3 min.", "UppASD, classical Heisenberg Monte Carlo temperature scan with the model's ground state and spin waves (2 spins and 20 couplings per cell, supercells of some thousands of spins): 16 s on 16 vCPUs (Intel Xeon).", "Together these used 41 vCPU-minutes."]}}